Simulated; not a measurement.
{"formula": "Nb2PS10", "space_group": "P2_12_12", "property": "point defect", "of": {"defect": "P vacancy"}, "method": {"name": "HSE06 supercell at one k-point, with the atoms held where r²SCAN+rVV10 left them after a search in PBEsol, and corrected for its size", "program": "VASP 6.6.1, with our DFT code for the band gap and the permittivities, and pydefect 0.10.1 for the correction", "known_error": "This sort of defect wasn't checked systematically, but donors' levels deeper than 0.1 eV were 0.3 eV from measured ones on average, and anion vacancies' 0.5 eV."}, "notes": ["Charges from +3 to −1 were calculated, in a supercell of 104 atoms whose images lie 14.4 Å apart. There, at one mean-value k-point, away from Γ, VASP relaxed 15 defect structures with PBEsol, and then, with r²SCAN+rVV10, the best at each charge that the defect held. A relaxation stops, often at its first step in the second functional, once it is predicted to gain under 4 meV more in the first or 8 meV in the second, and that gain is counted. One that runs out of steps may have up to 50 meV left. The size correction (after Kumagai and Oba) uses a static permittivity of 4.8 to 7.5 by axis.", "Only the nearest neighbours are listed, so longer bonds may be left out.", "The remaining notes are on the crystal's structure and ground state.", "The gap in r²SCAN+rVV10 is typically 20 to 30% too narrow, by our tests."], "values": {"host_band_gap_eV": 2.36, "stable_charges": [0, -1], "transition_levels": [{"charges": "0/-1", "above_valence_band_eV": 1.16, "below_conduction_band_eV": 1.2}]}, "structure": {"cell": {"a": 12.991, "b": 13.84, "c": 7.195}, "sites": [["Nb", "4c", 0.0827, 0.2457, 0.4394], ["Nb", "4c", 0.2093, 0.748, 0.4314], ["P", "4c", 0.0571, 0.6539, 0.1226], ["S", "4c", 0.0601, 0.6187, 0.3997], ["S", "4c", 0.0663, 0.8128, 0.6464], ["S", "4c", 0.0655, 0.8765, 0.3901], ["S", "4c", 0.0716, 0.5327, 0.9455], ["S", "4c", 0.0736, 0.2718, 0.0804], ["S", "4c", 0.1508, 0.357, 0.6815], ["S", "4c", 0.1704, 0.1074, 0.596], ["S", "4c", 0.1902, 0.7238, 0.0713], ["S", "4c", 0.2001, 0.3869, 0.4196], ["S", "4c", 0.2211, 0.1325, 0.3328]], "relaxed_in": "r²SCAN+rVV10", "starting_structure": "a measured one from the Crystallography Open Database"}, "ground_state": {"method": "r²SCAN+rVV10", "program": "our DFT code", "energy_above_hull_meV_per_atom": 0, "magnetic_order": "none"}, "notes_on_the_results": {"notes": ["VASP then ran HSE06 on three of the defect's structures and on the perfect cell, with the atoms held. Those are the states that were stable in r²SCAN or might become so, and the hybrid hasn't tested any other charge. The valence-band top is the perfect cell's highest level, moved by r²SCAN's step from its k-point to the true top, and the gap of 2.4 eV is HSE06's by our DFT code.", "As the Fermi level rises through the gap, the defect's charge goes from 0 to −1. (0/−1) lies 1.16 eV above the valence-band top and 1.20 eV below the conduction-band bottom. No positive state was found to be stable in the gap (though the crossing (+1/0) lies only 0.09 eV inside the valence band).", "Counting from the valence-band top, the study from r²SCAN+rVV10's energies, in the same gap, has (0/−1) at 1.12 eV.", "At a charge of 0, with one unpaired electron and 61% of the atoms' spin on one S, one S atom nearby moves 1.3 Å towards the site, and then has 2 S at 2.06 Å, while one other S atom moves 0.9 Å. At a charge of −1, one S atom nearby moves 1.2 Å towards the site, and then has 2 S at 2.06 Å, while one other S atom moves 1.0 Å."]}, "run_times": {"this_property": ["Our DFT code, r²SCAN single point (52 atoms, 8 k-points): 29 s on 4 vCPUs (Intel Xeon 6975P-C).", "Our DFT code, r²SCAN single point (52 atoms, 32 k-points): 21 s on 16 vCPUs (AMD EPYC).", "Our DFT code, r²SCAN single point with band energies, 2 runs (52 atoms, 8 k-points): 4 s (bands at 36 k-points) and 5 s (bands at 52 k-points) on one H100 GPU.", "Our DFT code, r²SCAN single point with band energies, 4 runs (52 atoms): from 34 s (16 k-points, bands at 4 k-points) to 1.9 min (8 k-points, bands at 8 k-points) on 4 vCPUs, summing to 4.8 min.", "Our DFT code, HSE06 single point with band energies (52 atoms, 4 k-points, bands at 3 k-points): 6.0 min on 32 vCPUs (AMD EPYC).", "Our DFT code, r²SCAN DFPT Γ-point phonons, permittivity and Born charges with their ground state (52 atoms, 16 k-points, further k-points of its own for the field's response): 8.5 min on 16 vCPUs (AMD EPYC).", "pydefect, finite-size charge corrections, 16 runs: 2 to 5 s each on 4 vCPUs, summing to 41 s.", "Its runs, timed or not, include those on the perfect crystal, and the semilocal search for the defect's structures."]}}